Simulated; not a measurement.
{"property": "how strain changes a hop's barrier", "host": "bixbyite Y2O3", "formula": "Y2O3", "defect": "an interstitial Mn", "symbol": "Mn_i", "method": "Plane-wave PAW DFT, in a supercell of 160 sites with one k-point away from Γ, Gaussian smearing of 0.01 eV and no symmetry, at 0 K and without vibrations, dispersion or spin–orbit coupling. The starts are the lowest form and the highest saddle of the lowest path for long-range travel that a search with elastic bands had found in r²SCAN, without strain and with an older build. r²SCAN relaxed the atoms to 0.005 eV/Å without strain, and to 0.01 at each strain of the series. The saddle, to twice those forces, came from a minimum-mode search that tested its curvature and order once but not its ends, and was mostly followed by relaxations across that mode and our own Newton steps along it. HSE06 and PBEsol each moved the atoms again, without strain. Each method has its own lattice and elastic constants, and its cutoff's middle is 570 eV in r²SCAN, 510 eV in HSE06 and 510 eV in PBEsol. Each relaxed cell was searched for lower electronic states, with an open shell's net spin held. A strained one starts from the unstrained structure and magnetic order, so another form may come lower under strain. Dipoles come from the stress less the perfect supercell's, averaged over the defect's own symmetry. Charged formation energies have Kumagai and Oba's correction, with r²SCAN's static permittivity and its slope in the strain. Their dipoles take the band edge's own slope, in place of the program's estimated offset. A barrier is a plain difference of energies.", "known_error": "This kind missed its check against measurements. The main methods missed five measured migration volumes, all small, by 93% of their mean size on average. Only one was in a host with a gap, germanium, where r²SCAN has the right sign but over twice the size. No saddle's anisotropy was checked. A migration volume can depend on the supercell's size, mostly in oxides and Ge. In r²SCAN a larger supercell changed 13 of 77 migration volumes by over 10% and 0.5 Å³, with a median of 19% among those. Ten of them were among the 32 in oxides, and two among the five in Ge.", "definitions": "Strain and stress are positive in tension. The conventional cell's a lies along x and its b in the plane of x and y, and tensors are listed as xx, yy, zz, yz, xz and xy. The elastic dipole is minus the formation energy's slope in the strain, with the atoms' chemical potentials fixed. The relaxation volume is that energy's slope in the pressure, where 1 Å³ is 6.24 meV/GPa. It's the crystal's change of volume at a fixed number of sites. An atom's listed neighbours are only its nearest, and may leave out bonds that are over about a tenth longer. A charged defect's values depend on where its electrons go, and have the Fermi level tied to the valence band's top unless they name the conduction band. Where a strain splits either edge, dipoles and slopes take its mean. The barrier is the saddle's energy over the lowest form's, which needn't lie beside it, and leaves out the defect's formation. The migration dipole is the saddle's less the mean over the lowest form's orientations, and a positive migration volume means that pressure raises the barrier. Under biaxial strain the crystal is a film on the named plane with a free face, and under uniaxial stress a bar along the named direction with free sides, both by linear elasticity. Slopes are for the printed orientation under each equivalent plane or direction. The series takes at each sign the one that lowers the energy most, as if the defect could turn, and does so for the form and the saddle separately, so it gives the easiest copy of this hop, which needn't be enough for long-range travel. The barrier's slopes hold only while a strain splits the lowest form's orientations by less than kT.", "notes": ["Another form lay within 0.15 eV of the lowest, and could fall below it under strain.", "This charge needn't be the stable one at a given Fermi level.", "All the methods share a supercell and k-point that needn't have the host's symmetry. Where an unpaired electron has nearly equal orbitals to choose from, that can pick one or turn the dipole."], "host_crystal": {"space_group": "Ia-3", "a_b_c_Å": {"r²SCAN": [10.609, 10.609, 10.609], "HSE06": [10.587, 10.587, 10.587], "PBEsol": [10.544, 10.544, 10.544]}, "volume_per_atom_Å3": {"r²SCAN": 14.93, "HSE06": 14.83, "PBEsol": 14.65}, "bulk_modulus_GPa": {"r²SCAN": 149, "HSE06": 149, "PBEsol": 149}, "elastic_constants_in_r²SCAN_GPa": {"C11": 223, "C12": 112, "C44": 75}, "band_gap_eV": {"r²SCAN": 4.67, "HSE06": 5.69, "PBEsol": 4.12}, "gap_under_pressure_meV_per_GPa": {"r²SCAN": 27.2, "HSE06": 28.9, "PBEsol": 25.6}}, "lowest_form": {"charge": 2, "net_spin_μB": 5, "structure_in_r²SCAN": {"point_group_within_0.04_Å": "2", "in_words": "One Mn lies between the sites, with 4 O at 1.94 to 2.09 Å and 1 Y at 2.70 Å. The largest moments, in μB, are 4.18 on Mn, 0.13 on O and 0.13 on O.", "nearest_atoms_Å": ["Mn 0.00 0.00 0.00", "O -1.03 -1.19 1.14", "O 1.03 -1.19 -1.14", "O 1.34 1.08 1.20", "O -1.34 1.08 -1.19", "Y 0.00 2.70 0.00"]}, "Bader_charges_and_volumes_in_r²SCAN": "Mn +1.29 e and 10.1 Å³; the perfect host's O -1.47 e and 16.2 Å³; the perfect host's Y +2.21 e and 12.9 Å³", "elastic_dipole_eV": {"r²SCAN": [11.6, 11.0, 11.0, 0.0, -2.3, 0.0], "HSE06": [11.8, 11.3, 11.3, 0.0, -2.1, 0.0], "PBEsol": [11.3, 10.7, 10.7, 0.0, -2.6, 0.0]}, "relaxation_volume_Å3": {"r²SCAN": 12.1, "HSE06": 12.3, "PBEsol": 11.8}, "relaxation_volume_with_the_Fermi_level_at_the_conduction_band_Å3": {"r²SCAN": 20.8, "HSE06": 21.6, "PBEsol": 20.0}}, "saddle": {"charge": 2, "net_spin_μB": 5, "structure_in_r²SCAN": {"point_group_within_0.04_Å": "1", "in_words": "One Mn lies between the sites, with 3 O at 1.89 to 1.94 Å and 2 Y at 2.67 to 2.69 Å. The host's other largest moves are Y by 0.56 Å and Y by 0.32 Å. The largest moments, in μB, are 4.19 on Mn, 0.13 on O, 0.13 on O and 0.12 on O.", "nearest_atoms_Å": ["Mn 0.00 0.00 0.00", "O 0.71 0.38 -1.71", "O -1.67 0.54 0.77", "O 0.68 -1.78 0.37", "Y -0.96 2.31 -0.91", "Y -0.83 -1.24 2.24"]}, "Bader_charges_and_volumes_in_r²SCAN": "Mn +1.26 e and 11.5 Å³", "elastic_dipole_eV": {"r²SCAN": [12.0, 8.6, 10.6, -4.3, -3.9, -2.6], "HSE06": [12.4, 9.1, 11.1, -4.5, -3.9, -2.8], "PBEsol": [11.2, 8.0, 9.9, -4.2, -3.7, -2.5]}, "relaxation_volume_Å3": {"r²SCAN": 11.2, "HSE06": 11.7, "PBEsol": 10.5}, "relaxation_volume_with_the_Fermi_level_at_the_conduction_band_Å3": {"r²SCAN": 19.9, "HSE06": 20.9, "PBEsol": 18.7}}, "hop": {"largest_moves_between_its_ends": "Mn by (1.1, 1.4, 1.3) Å", "barrier_eV": {"r²SCAN": 0.67, "HSE06": 0.76, "PBEsol": 0.62}, "migration_dipole_eV": {"r²SCAN": [0.8, -2.6, -0.6, -4.3, -3.9, -2.6], "HSE06": [0.9, -2.4, -0.4, -4.5, -3.9, -2.8], "PBEsol": [0.3, -2.9, -1.0, -4.2, -3.7, -2.5]}, "migration_volume_Å3": {"r²SCAN": -0.8, "HSE06": -0.7, "PBEsol": -1.3}, "slopes_of_the_barrier": {"meV_per_%_of_biaxial_strain": {"(0 0 1)": {"r²SCAN": 12, "HSE06": 10, "PBEsol": 16}, "(0 1 0)": {"r²SCAN": -28, "HSE06": -29, "PBEsol": -23}, "(1 0 0)": {"r²SCAN": 39, "HSE06": 37, "PBEsol": 43}}, "meV_per_%_of_strain_under_uniaxial_stress": {"[1 1 0], [1 0 1]": {"r²SCAN": 35, "HSE06": 37, "PBEsol": 35}, "[1 -1 0]": {"r²SCAN": -26, "HSE06": -29, "PBEsol": -23}, "[1 0 -1]": {"r²SCAN": -58, "HSE06": -59, "PBEsol": -53}, "[0 1 -1]": {"r²SCAN": -36, "HSE06": -39, "PBEsol": -34}, "[0 1 1]": {"r²SCAN": 67, "HSE06": 69, "PBEsol": 68}}}, "classical_rates_with_an_assumed_prefactor_of_1e13_per_s": {"at_400_°C": {"log10_of_hops_per_s": {"r²SCAN": 8.0, "HSE06": 7.3, "PBEsol": 8.4}, "factor_at_1_GPa_of_pressure": {"r²SCAN": 1.1, "HSE06": 1.1, "PBEsol": 1.2}, "range_of_the_methods_in_decades": 1.1}}}, "agreement_of_the_methods": "Each of the defect's volumes and slopes has 3 methods. Of the 13 that aren't close to zero, they agree on every sign, and their range is a median 11% of the largest size.", "series_in_r²SCAN": {"hydrostatic_pressure": {"volume_change_%": [-1.5, 0.0, 1.5], "pressure_GPa": [2.31, 0.0, -2.16], "lowest_form": {"mean_distance_from_Mn_to_its_4_nearest_O_Å": [2.015, 2.018, 2.021]}, "saddle": {"mean_distance_from_Mn_to_its_3_nearest_O_Å": [1.906, 1.913, 1.922]}, "barrier_eV": [0.659, 0.67, 0.683]}, "biaxial_strain_on_(0 0 1)_unless_another_is_named": {"strain_%": [-2.0, -1.0, 0.0, 1.0, 2.0], "stress_GPa": [-4.7, -2.29, 0.0, 2.16, 4.2], "volume_change_per_unit_strain": 0.99, "lowest_form": {"plane": ["(1 0 0)", "(1 0 0)", null, "(0 1 0)", "(0 1 0)"], "mean_distance_from_Mn_to_its_4_nearest_O_Å": [2.012, 2.015, 2.018, 2.019, 2.018]}, "saddle": {"plane": ["(1 0 0)", "(1 0 0)", null, "(0 1 0)", "(0 1 0)"], "mean_distance_from_Mn_to_its_3_nearest_O_Å": [1.908, 1.91, 1.913, 1.921, 1.93]}, "barrier_eV": [0.581, 0.632, 0.67, 0.638, 0.585]}, "uniaxial_stress_along_[1 1 0]_unless_another_is_named": {"strain_%": [-1.0, 0.0, 1.0], "stress_GPa": [-1.81, 0.0, 1.76], "volume_change_per_unit_strain": 0.4, "lowest_form": {"direction": ["[1 0 1]", null, "[1 0 -1]"], "mean_distance_from_Mn_to_its_4_nearest_O_Å": [2.015, 2.018, 2.016]}, "saddle": {"direction": ["[0 1 1]", null, "[1 0 -1]"], "mean_distance_from_Mn_to_its_3_nearest_O_Å": [1.911, 1.913, 1.917]}, "barrier_eV": [0.628, 0.67, 0.639]}}, "run_times": ["r²SCAN relaxation and search for lower states of the perfect supercell, in the DFT code (160 atoms): 117 s on 16 vCPUs (AMD EPYC).", "r²SCAN relaxation and search for lower states, in the DFT code (161 atoms): 297 s on 16 vCPUs (AMD EPYC 9755).", "r²SCAN relaxations and searches for lower states under strain of the perfect supercell, in the DFT code, 6 runs (160 atoms): 205 to 466 s each on 16 vCPUs (AMD EPYC).", "r²SCAN relaxations and searches for lower states under strain, in the DFT code (161 atoms): 1,852 s on 16 vCPUs (Intel Xeon 6975P-C).", "r²SCAN saddle search and search for lower states, in the DFT code (161 atoms): 1,731 s on 16 vCPUs (AMD EPYC 9755).", "r²SCAN saddle searches and searches for lower states under strain, in the DFT code (161 atoms): 3,258 s on 16 vCPUs (AMD EPYC 9755).", "HSE06 relaxation and search for lower states of the perfect supercell, in the DFT code (160 atoms): 39 s on one H200.", "HSE06 relaxation and search for lower states, in the DFT code (161 atoms): 39 s on one H100.", "HSE06 saddle search and search for lower states, in the DFT code (161 atoms): 51 s on one H100.", "PBEsol relaxation and search for lower states of the perfect supercell, in the DFT code (160 atoms): 136 s on 8 vCPUs (AMD EPYC).", "PBEsol relaxation and search for lower states, in the DFT code (161 atoms): 278 s on 8 vCPUs (AMD EPYC 9755).", "PBEsol saddle search and search for lower states, in the DFT code (161 atoms): 633 s on 8 vCPUs (AMD EPYC 9755)."]}